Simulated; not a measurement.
{"series": "Al on Nb's site in different crystals", "what_changes": "the host, in order of its band gap", "about": "These values are gathered from the members' own records, and the series may have further members that aren't given here. A pair of members is compared in the methods that have both. The methods disagree on it if two put it in opposite orders, each by more than any stated margin, and it's otherwise too close to tell if one is within that margin. Signs are counted likewise. A percentage is null where the mean size is within the margin. Agreement between methods doesn't show that they're right.", "quantities": [{"quantity": "formation energy from the elements at 0 K, with the Fermi level in mid-gap, in eV", "methods_and_checks": ["The guest comes from its element at 0 K, and any atom that it replaces returns to its own, so no compound limits their chemical potentials. The Fermi level is in the middle of HSE06's gap, and each method has its own lowest charge there. The elements have r²SCAN's structures and magnetic orders in each method, but for weak moments and moves worth under 0.05 eV, and any change that r²SCAN found in a larger supercell is added in each. Unless it's noted otherwise, the r²SCAN and rev-vdW-DF2 values are VASP's, shifted by our DFT code's difference from it on single points in r²SCAN. The HSE06 value comes from the same code and supercells as its levels, with no dispersion forces. The rev-vdW-DF2 value comes from single points in VASP on r²SCAN's structures and spins, at each charge within 0.5 eV of the lowest in r²SCAN. HSE06's and rev-vdW-DF2's formation energies haven't been checked against measurements."], "members": [{"member": "Nb2O5 (C2/c)", "note": "HSE06's value rests on elemental Nb, and a hybrid is poorly suited to a metal with partly filled d bands. The shift of VASP's values is 0.70 eV upwards. In DD-RSH-CAM a state came from a start with a further trapped hole, which r²SCAN wasn't given. It was also given starting structures that our other runs suggested, which other members may have lacked.", "r²SCAN": 2.79, "HSE06": 2.92, "rev-vdW-DF2": 2.5}, {"member": "LiNbO3 (R3c)", "note": "HSE06's value rests on elemental Nb, and a hybrid is poorly suited to a metal with partly filled d bands. The shift of VASP's values is 0.74 eV upwards.", "r²SCAN": 2.71, "HSE06": 2.82, "rev-vdW-DF2": 2.39}], "agreement": {"margin": 0.1, "all methods": {"on_each_member's_sign": {"agree": 2, "disagree": 0}, "on_each_pair's_order": {"agree": 0, "disagree": 0, "too_close_to_tell": 1}}, "HSE06 against r²SCAN": {"on_each_member's_sign": {"agree": 2, "disagree": 0}, "on_each_pair's_order": {"agree": 0, "disagree": 0, "too_close_to_tell": 1}, "mean_difference": 0.12, "mean_absolute_difference_as_percent_of_the_mean_size": 4.4, "mean_absolute_difference_in_changes_between_members_as_percent_of_their_mean_size": null}, "rev-vdW-DF2 against r²SCAN": {"on_each_member's_sign": {"agree": 2, "disagree": 0}, "on_each_pair's_order": {"agree": 0, "disagree": 0, "too_close_to_tell": 1}, "mean_difference": -0.305, "mean_absolute_difference_as_percent_of_the_mean_size": 11.1, "mean_absolute_difference_in_changes_between_members_as_percent_of_their_mean_size": null}}}]}